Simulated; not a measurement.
{"formula": "CsYHgSe3", "space_group": "Cmcm", "property": "relaxed structure and ground state", "method": {"name": "revPBE+D3", "program": "dft", "in_general": "The crystal is relaxed with density functional theory in a plane-wave PAW code, using revPBE+D3, with spin. That is revPBE, a GGA functional, with the D3(BJ) correction for dispersion forces. DFT starts from a learned potential's guess (PET-MAD or PET-OMat) where that lies near the starting structure, and from the starting structure too where the guess goes far. A few collinear magnetic orders are tried wherever a moment survives, and the relaxation keeps the starting symmetry unless such an order lowers it. All this is at 0 K, for perfectly ordered crystals, without zero-point energy, spin–orbit coupling or a Hubbard U."}, "values": {"volume_Å3_per_atom": 30.65, "density_g_per_cm3": 5.95, "formation_energy_eV_per_atom": -1.24, "band_gap_eV": 1.5, "least_direct_gap_eV": 1.5, "magnetic_order": "none"}, "structure": {"cell": {"a": 4.199, "b": 15.973, "c": 10.966}, "sites": [["Cs", "4c", 0, 0.2549, 0.25], ["Y", "4a", 0, 0, 0], ["Hg", "4c", 0, 0.5468, 0.25], ["Se", "4c", 0, 0.9375, 0.25], ["Se", "8f", 0, 0.378, 0.5384]], "relaxed_in": "revPBE+D3", "starting_structure": "a measured one from the Crystallography Open Database", "before_relaxation": {"space_group": "Cmcm", "cell": {"a": 4.223, "b": 15.839, "c": 10.997}, "sites": [["Cs", "4c", 0, 0.2563, 0.25], ["Y", "4a", 0, 0, 0], ["Hg", "4c", 0, 0.5472, 0.25], ["Se", "4c", 0, 0.9399, 0.25], ["Se", "8f", 0, 0.3784, 0.5416]]}}, "measured": ["Measured at 153 K: a = 4.223 Å, b = 15.839 Å and c = 10.997 Å (Mitchell et al., Inorganic Chemistry, 2003; COD 4313795). The relaxed volume is the same. In the measured cell, the relaxed fractional coordinates put every atom within 0.04 Å of its measured place."], "notes_on_the_results": {"notes": ["Relaxed CsYHgSe₃: space group Cmcm, 12 atoms in the primitive cell, 30.65 Å³ per atom, 5.95 g/cm³", "Neighbours: Cs has 8 Se (2 at 3.59, 2 at 3.72 and 4 at 3.78 Å). Y has 6 Se (4 at 2.90 and 2 at 2.92 Å) [YSe₆ octahedron, angles 85 to 95°]. Hg has 4 Se (2 at 2.61 and 2 at 2.73 Å) [HgSe₄ tetrahedron, angles 101 to 125°]. Se1 has 2 Hg at 2.73 Å, 2 Y at 2.92 Å and 2 Cs at 3.59 Å. Se2 has 1 Hg at 2.61 Å, 2 Y at 2.90 Å and 3 Cs (1 at 3.72 and 2 at 3.78 Å). The shortest Y–Hg distance is 3.53 Å and Cs–Hg 3.93 Å.", "Formation energy: −1.240 eV per atom, from bcc Cs (space group Im-3m), hcp Y (space group P6_3/mmc), bcc Hg (space group Im-3m; revPBE+D3 puts this form 12 meV per atom lower than α-Hg) and trigonal Se (space group P3_121).", "Magnetism: no moments survive from a start with parallel spins.", "Band gap (revPBE+D3): 1.50 eV, direct, at Γ."]}, "run_times": {"this_calculation": ["revPBE+D3 single point, 2 runs (12 atoms): 11 s (24 k-points, spin-polarised) and 12 s (120 k-points) on 4 vCPUs (AMD EPYC).", "revPBE+D3 relaxation (12 atoms, 24 k-points, 7 steps): 14 s on 4 vCPUs (AMD EPYC).", "revPBE+D3 single point with band energies, 2 runs (12 atoms, 48 k-points): 8 s (bands at 4 k-points) and 15 s (bands at 49 k-points) on 4 vCPUs (AMD EPYC).", "s-dftd3, D3 dispersion energies at several volumes (12 atoms): 1 s on 4 vCPUs (Intel Xeon).", "Together these used 4.1 vCPU-minutes."]}}